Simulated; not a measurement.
{"formula": "Zr4CuGa3", "space_group": "Pmm2", "property": "Bader charges", "method": {"name": "r²SCAN, with Bader's analysis of the density", "program": "our DFT code", "known_error": "In our tests on over 100 crystals, our DFT code's and VASP's mean charges of an element differed by 0.01 e in the median, and by about 0.3 e at most, in perchlorates, where our DFT code's match a calculation with all the electrons."}, "notes": ["Sites are numbered by element in the order of the structure's list, and are given only where an element's atoms differ by 0.05 e or more.", "A Bader charge is not an oxidation state: in a salt it's usually smaller, and in an alloy it also counts how the atoms share the space.", "Our own script averages the atoms' charges, and gives any maximum of the density on a bond between two like atoms of a non-metal or metalloid to those atoms.", "Electrons between the atoms, as in an electride, count as an atom's unless the density has a maximum there."], "structure": {"cell": {"a": 3.841, "b": 3.844, "c": 10.247}, "sites": [["Zr", "1a", 0, 0, 0], ["Zr", "1b", 0, 0.5, 0.2941], ["Zr", "1c", 0.5, 0, 0.5043], ["Zr", "1d", 0.5, 0.5, 0.7923], ["Cu", "1a", 0, 0, 0.7254], ["Ga", "1b", 0, 0.5, 0.5714], ["Ga", "1c", 0.5, 0, 0.2274], ["Ga", "1d", 0.5, 0.5, 0.0686]], "relaxed_in": "r²SCAN", "starting_structure": "a calculated one from the Alexandria database"}, "values": {"mean_charges_e": {"Zr": 1.37, "Cu": -1.42, "Ga": -1.35}, "charges_of_unlike_sites_e": {"Zr1": 1.36, "Zr2": 1.35, "Zr3": 1.36, "Zr4": 1.42}, "mean_basin_volumes_Å3": {"Zr": 16.4, "Cu": 20.3, "Ga": 21.7}}, "ground_state": {"method": "r²SCAN", "program": "our DFT code", "energy_above_hull_meV_per_atom": 48, "magnetic_order": "none"}, "run_times": {"this_property": ["Our DFT code, r²SCAN single point with Bader charges (8 atoms, 616 k-points): 43 s on 4 vCPUs (AMD EPYC)."]}}